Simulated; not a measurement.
{"series": "SH on the dangling bonds in a stack of nitrided SiO₂ on 4H-SiC(11-20)", "what_changes": "the site", "about": "These values are gathered from the members' own records, and the series may have further members that aren't given here. A pair of members is compared in the methods that have both. The methods disagree on it if two put it in opposite orders, each by more than any stated margin, and it's otherwise too close to tell if one is within that margin. Signs are counted likewise. A percentage is null where the mean size is within the margin. Agreement between methods doesn't show that they're right.", "quantities": [{"quantity": "the binding energy against the free atoms or radicals, in eV, with the Fermi level at mid-gap in 4H-SiC", "methods_and_checks": ["Plane-wave PAW DFT, with waves that fade out about a cutoff of 510 eV and end at 561, the one k-point (¼, ¼, ¼) and 0.01 eV of Gaussian smearing. The meta-GGA r²SCAN and the screened hybrid HSE06 each relaxed all the atoms, at a fixed lattice. The learned potential PET-MAD proposed the forms. Each defect is in its lowest held charge, and a group such as OH is whole unless a note says otherwise. A layer's band edges are calculated apart, in the same functional on a k-mesh, and lined up by the potential at its inner atoms. They are the bulk material's, and lack a thin layer's confinement, though a monolayer's are those of the lone sheet. A crystal's have r²SCAN's shift from spin–orbit coupling, which nothing else has, and a glass's lie in the tails of its bands. Against 10 measured activation energies of H₂'s reaction with dangling bonds and of the H's loss, with zero-point terms, HSE06 was 0.35 eV off on average (16% of their size). That missed our marks, but beat predicting no change between like cases. The others' mean misses were: HISS 0.36 eV (17%), r²SCAN 0.39 eV (18%). At the Si and Ge of a channel, its barriers counted from H₂ in the gas were on average 0.33 eV too low (21%), and its energies to free an H atom 0.48 eV too high (18%). Some of the measured barriers count from H₂ dissolved in the oxide, which could move that first error by 0.1 eV (6%) either way. Those are all in Si, SiGe, SiC or SiO₂, and no other material's, passivant's or step's energy was checked. r²SCAN's anharmonic X–H stretches were on average 2.6% from 12 measured ones, some of them on free surfaces. That failed our check, as it did no better between like cases than predicting no change. Against 10 measured levels of dangling bonds at Si and SiC under SiO₂, HSE06 was 0.58 eV off on average (28% of the gap). That failed our check, as it did no better between like cases than predicting no change. On Si its +1/0 levels were on average 0.31 eV too low (28%), and its 0/−1 levels 0.13 eV too high (12%). On SiC those of a C adatom over a second-layer C, which may not be the measured centre, were 2.01 eV too high (62%). On the hollow site, which was tried afterwards, its +1/0 level was 0.43 eV too low (13%), and its 0/−1 level 0.92 eV too high (28%). Against 46 measured levels of main-group defects in bulk crystals, placed in the middle of such stacks' channels, HSE06 gave a value for 43, and was 0.13 eV off on average (7% of the gap). That missed our marks, but beat predicting no change between like cases. Against 24 measured levels of transition metals placed likewise, HSE06 was 0.18 eV off on average (13% of the gap). That passed our check. Against 9 measured levels in insulators, which are less surely assigned, HSE06 gave a value for 7, and was 0.54 eV off on average (8% of the insulator's calculated gap), mostly too low. That missed our marks, but beat predicting no change between like cases. Against 36 measured valence offsets at insulators, HSE06 was 0.73 eV off on average (36% of their size), mostly too low. That missed our marks, but beat predicting no change between like cases. HSE06's isotropic hyperfine couplings were a median of 22% from 9 measured ones. That missed our marks, but beat predicting no change between like cases."], "members": [{"member": "a dangling bond on Si, backed by two C and one N, at H162, 0.7 Å into the 4H-SiC from interface 1, 4H-SiC(11-20) under nitrided SiO₂", "note": "The stack was built round an H atom at this site, so a larger passivant may have less room than one that was there as the insulator grew.", "HSE06": 3.22, "HISS": 3.34, "r²SCAN": 3.39}, {"member": "a dangling bond on Si, backed by two C and one N, at H164, 0.7 Å into the 4H-SiC from interface 2, 4H-SiC(11-20) under nitrided SiO₂", "note": "The stack was built round an H atom at this site, so a larger passivant may have less room than one that was there as the insulator grew.", "HSE06": 2.64, "HISS": 2.75, "r²SCAN": 2.79}], "agreement": {"margin": 0.05, "all methods": {"on_each_member's_sign": {"agree": 2, "disagree": 0}, "on_each_pair's_order": {"agree": 1, "disagree": 0}}, "HISS against HSE06": {"on_each_member's_sign": {"agree": 2, "disagree": 0}, "on_each_pair's_order": {"agree": 1, "disagree": 0}, "mean_difference": 0.115, "mean_absolute_difference_as_percent_of_the_mean_size": 3.9, "mean_absolute_difference_in_changes_between_members_as_percent_of_their_mean_size": 1.7}, "r²SCAN against HSE06": {"on_each_member's_sign": {"agree": 2, "disagree": 0}, "on_each_pair's_order": {"agree": 1, "disagree": 0}, "mean_difference": 0.16, "mean_absolute_difference_as_percent_of_the_mean_size": 5.5, "mean_absolute_difference_in_changes_between_members_as_percent_of_their_mean_size": 3.4}}}, {"quantity": "the energy that passivation takes up, in eV, with atoms exchanged with their elements and the Fermi level at mid-gap in 4H-SiC", "methods_and_checks": ["Plane-wave PAW DFT, with waves that fade out about a cutoff of 510 eV and end at 561, the one k-point (¼, ¼, ¼) and 0.01 eV of Gaussian smearing. The meta-GGA r²SCAN and the screened hybrid HSE06 each relaxed all the atoms, at a fixed lattice. The learned potential PET-MAD proposed the forms. Each defect is in its lowest held charge, and a group such as OH is whole unless a note says otherwise. A layer's band edges are calculated apart, in the same functional on a k-mesh, and lined up by the potential at its inner atoms. They are the bulk material's, and lack a thin layer's confinement, though a monolayer's are those of the lone sheet. A crystal's have r²SCAN's shift from spin–orbit coupling, which nothing else has, and a glass's lie in the tails of its bands. Against 10 measured activation energies of H₂'s reaction with dangling bonds and of the H's loss, with zero-point terms, HSE06 was 0.35 eV off on average (16% of their size). That missed our marks, but beat predicting no change between like cases. The others' mean misses were: HISS 0.36 eV (17%), r²SCAN 0.39 eV (18%). At the Si and Ge of a channel, its barriers counted from H₂ in the gas were on average 0.33 eV too low (21%), and its energies to free an H atom 0.48 eV too high (18%). Some of the measured barriers count from H₂ dissolved in the oxide, which could move that first error by 0.1 eV (6%) either way. Those are all in Si, SiGe, SiC or SiO₂, and no other material's, passivant's or step's energy was checked. r²SCAN's anharmonic X–H stretches were on average 2.6% from 12 measured ones, some of them on free surfaces. That failed our check, as it did no better between like cases than predicting no change. Against 10 measured levels of dangling bonds at Si and SiC under SiO₂, HSE06 was 0.58 eV off on average (28% of the gap). That failed our check, as it did no better between like cases than predicting no change. On Si its +1/0 levels were on average 0.31 eV too low (28%), and its 0/−1 levels 0.13 eV too high (12%). On SiC those of a C adatom over a second-layer C, which may not be the measured centre, were 2.01 eV too high (62%). On the hollow site, which was tried afterwards, its +1/0 level was 0.43 eV too low (13%), and its 0/−1 level 0.92 eV too high (28%). Against 46 measured levels of main-group defects in bulk crystals, placed in the middle of such stacks' channels, HSE06 gave a value for 43, and was 0.13 eV off on average (7% of the gap). That missed our marks, but beat predicting no change between like cases. Against 24 measured levels of transition metals placed likewise, HSE06 was 0.18 eV off on average (13% of the gap). That passed our check. Against 9 measured levels in insulators, which are less surely assigned, HSE06 gave a value for 7, and was 0.54 eV off on average (8% of the insulator's calculated gap), mostly too low. That missed our marks, but beat predicting no change between like cases. Against 36 measured valence offsets at insulators, HSE06 was 0.73 eV off on average (36% of their size), mostly too low. That missed our marks, but beat predicting no change between like cases. HSE06's isotropic hyperfine couplings were a median of 22% from 9 measured ones. That missed our marks, but beat predicting no change between like cases."], "members": [{"member": "a dangling bond on Si, backed by two C and one N, at H162, 0.7 Å into the 4H-SiC from interface 1, 4H-SiC(11-20) under nitrided SiO₂", "note": "The stack was built round an H atom at this site, so a larger passivant may have less room than one that was there as the insulator grew.", "HSE06": -1.87, "HISS": -2.1, "r²SCAN": -1.95}, {"member": "a dangling bond on Si, backed by two C and one N, at H164, 0.7 Å into the 4H-SiC from interface 2, 4H-SiC(11-20) under nitrided SiO₂", "note": "The stack was built round an H atom at this site, so a larger passivant may have less room than one that was there as the insulator grew.", "HSE06": -1.29, "HISS": -1.51, "r²SCAN": -1.35}], "agreement": {"margin": 0.05, "all methods": {"on_each_member's_sign": {"agree": 2, "disagree": 0}, "on_each_pair's_order": {"agree": 1, "disagree": 0}}, "HISS against HSE06": {"on_each_member's_sign": {"agree": 2, "disagree": 0}, "on_each_pair's_order": {"agree": 1, "disagree": 0}, "mean_difference": -0.225, "mean_absolute_difference_as_percent_of_the_mean_size": 14.2, "mean_absolute_difference_in_changes_between_members_as_percent_of_their_mean_size": 1.7}, "r²SCAN against HSE06": {"on_each_member's_sign": {"agree": 2, "disagree": 0}, "on_each_pair's_order": {"agree": 1, "disagree": 0}, "mean_difference": -0.07, "mean_absolute_difference_as_percent_of_the_mean_size": 4.4, "mean_absolute_difference_in_changes_between_members_as_percent_of_their_mean_size": 3.4}}}]}